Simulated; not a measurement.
{"formula": "Ce3Ru2Au2Si4", "space_group": "Immm", "property": "Mössbauer parameters", "of": {"nucleus": "197Au"}, "method": {"name": "r²SCAN", "program": "dft", "known_error": "Those of linear gold(I) were 11 to 38% too small, and those of square-planar gold(III) up to 1.9 mm/s off, most of all where the measured one is near zero. These runs use the DFT code's usual PAW data, as the ground state did."}, "notes": ["The hyperfine field rests on the calculated magnetic order, leaves out its orbital and dipolar parts, which can be as large, and isn't given as a value. It has hardly been tested at this nucleus, and may be several times off.", "Spin–orbit coupling is left out, which can move the gradients at and beside Ce and Au. In our tests it moved some heavy elements' by next to nothing, and Bi's in Bi₂Se₃ by over half.", "The gradients are those of the magnetic state, whose order, uneven filling of the orbitals or slight distortion can give a site a gradient or an asymmetry that the structure's symmetry forbids.", "The line was fitted to shifts from −1.47 to +2.45 mm/s, so one outside that range may be further off.", "The remaining notes are on the crystal's structure and ground state.", "r²SCAN leaves the 4f electron of trivalent Ce at the Fermi level, which can make an insulator a metal. A partly filled 4f shell has several states in r²SCAN, and a calculation can end in one that is up to 0.1 eV per atom above the lowest.", "r²SCAN can give a metal moments that are too large, or that the real one lacks, and can choose the wrong order."], "caution": "The crystal's structure or ground state is in some doubt; see the notes after the results.", "values": {"sites": {"Au": {"isomer_shift_mm_per_s": null, "quadrupole_splitting_mm_per_s": 4.11, "Vzz_1e21_V_per_m2": 38.6, "asymmetry": 0.15, "Vzz_axis": "along a", "contact_hyperfine_field_T": null}}}, "structure": {"cell": {"a": 4.236, "b": 4.268, "c": 24.302}, "sites": [["Ce", "2a", 0, 0, 0], ["Ce", "4j", 0.5, 0, 0.3473], ["Ru", "4i", 0, 0, 0.2494], ["Au", "4j", 0.5, 0, 0.1006], ["Si", "4i", 0, 0, 0.4511], ["Si", "4j", 0.5, 0, 0.2046]], "relaxed_in": "r²SCAN", "starting_structure": "a calculated one from the Open Quantum Materials Database"}, "ground_state": {"method": "r²SCAN", "program": "dft", "energy_above_hull_meV_per_atom": 0, "magnetic_order": "antiferromagnetic", "kind_of_order_is_decided_in_this_method": false}, "notes_on_the_results": {"notes": ["The parameters are for atoms at rest. Velocities are for the γ ray of 77.3 keV. The splitting has the sign of eQVzz, for the ground level's tabulated quadrupole moment Q of +547 mb (Stone, IAEA, INDC(NDS)-0833, 2021).", "At Au the isomer shift comes out as +5.06 mm/s.", "At Au the calculation gives a contact hyperfine field of size 1.1 T.", "The isomer shift is against a source in Pt, from the density at the nucleus by a straight line that is fitted to the measured shifts of 12 sites. It misses those by nearly a fifth of their range, so the shift isn't given as a value.", "The remaining notes are on the crystal's structure and ground state.", "The magnetic order is undecided, since the lowest states are too close to rank with confidence."]}, "run_times": {"this_property": ["r²SCAN single point with electric field gradients, 3 runs (22 atoms, 480 k-points, spin-polarised): 3.8 to 9.3 min each on 16 vCPUs (Intel Xeon), summing to 20 min.", "r²SCAN search for the lowest filling of the orbitals with electric field gradients (22 atoms, 480 k-points, spin-polarised): 35 min on 16 vCPUs (Intel Xeon).", "r²SCAN single point with electric field gradients on a coarser k-mesh as a check, 3 runs (22 atoms, 225 k-points, spin-polarised): 2.6 to 5.3 min each on 16 vCPUs (Intel Xeon), summing to 11 min.", "r²SCAN search for the lowest filling of the orbitals with electric field gradients on a coarser k-mesh as a check (22 atoms, 225 k-points, spin-polarised): 18 min on 16 vCPUs (Intel Xeon).", "Together these used 23 vCPU-hours."]}}